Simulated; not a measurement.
{"formula": "Y5AgS8", "space_group": "I-4", "property": "band gap under pressure", "method": {"name": "r²SCAN, from cells of slightly less and more volume with the shape and atoms relaxed, at 0 K", "program": "dft", "known_error": "In our tests of r²SCAN on nine mostly stiff crystals without moments, the gap's dE/d ln V was on average 1.0 eV from the measured one and its dE/dP 7 meV per GPa, though a soft crystal's error per GPa can be many times that."}, "notes": ["The remaining notes are on the crystal's structure and ground state.", "r²SCAN puts Cu's and Ag's filled d levels too high, so such a compound's gap is typically 0.6 to 1.1 eV too narrow, and can close."], "caution": "Some of these results are doubtful; see the notes after them.", "values": {"gap_slope_with_pressure_meV_per_GPa": -41.3, "gap_slope_with_log_volume_eV": 2.67, "least_direct_gap_slope_with_log_volume_eV": null, "hydrostatic_bulk_modulus_GPa": 64.8}, "structure": {"cell": {"a": 8.346, "c": 8.357}, "sites": [["Ag", "2a", 0, 0, 0], ["Y", "2c", 0, 0.5, 0.25], ["Y", "8g", 0.1378, 0.2531, 0.6317], ["S", "8g", 0.0675, 0.3185, 0.9465], ["S", "8g", 0.0715, 0.1884, 0.3199]], "relaxed_in": "r²SCAN", "starting_structure": "a calculated one from the Alexandria database"}, "ground_state": {"method": "r²SCAN", "program": "dft", "energy_above_hull_meV_per_atom": 49, "band_gap_eV": 1.98, "magnetic_order": "none"}, "notes_on_the_results": {"notes": ["With 2% less and more volume (steps of 0.02 in ln V), and the shape and atoms relaxed, the pressure changes by +1.48 and −1.11 GPa, which is a bulk modulus of 64.8 GPa. Each 1% of volume changes a by 0.41% and c by 0.19%.", "The r²SCAN gap changes by −52 meV when squeezed and by +55 meV when stretched, so dE/d ln V is 2.67 eV and dE/dP is −41.3 meV per GPa.", "The least direct gap changes by +22 meV when squeezed and by −39 meV when stretched. Those make no single slope. The squeezed side alone gives a dE/d ln V of −1.11 eV and the stretched side −1.97, and neither counts as a result."]}, "run_times": {"this_property": ["r²SCAN relaxation in a fixed cell, 7 runs (14 atoms, 5×5×5 k-mesh): from 7 s (3 steps) to 18 s (5 steps) on 16 vCPUs (AMD EPYC), summing to 96 s.", "r²SCAN single point with band energies, 3 runs (14 atoms, 32 k-points, bands at 16 k-points): 12 to 14 s each on 4 vCPUs (AMD EPYC), summing to 39 s.", "Together these used 28 vCPU-minutes."]}}